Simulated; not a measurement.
{"material": "amorphous SiO₂/largely crystalline HfO₂ with an oxide layer of 75% V and 25% Zr", "family": "dipole layers between amorphous silica and largely crystalline hafnia", "design": {"dopant": "Zr", "codopant": "V", "share": 75}, "added_cations_1e14_per_cm2": {"V": 5.44, "Zr": 1.81}, "method": "Learned potentials made this structure. NEP89 quenched the two films, and PET-MAD relaxed them, and then, with every mass set to 25 u, melted the middle of the stack at 5000 K, held it at 3200 K for 4.5 ps, cooled it to 1400 K in 9 ps and then to 100 K, and relaxed it. r²SCAN at 500 eV (PAW, Γ point, dipole correction) then relaxed it for up to 12 steps, towards 0.12 eV/Å. Atoms tagged 0 stayed where the potentials put them, and those tagged 2 moved as one body. The undoped stacks' and crystalline oxides' values were calculated beforehand in the DFT code, with the same PAW files. A threshold shift is the vacuum step of a blank, which is the same stack with a layer of HfO₂, less this stack's.", "check_against_measurements": "This method missed its check: for six elements, differences between mean shifts were 0.32 V off, where 0.25 was allowed and predicting no change gives 0.44. That supports a large change's direction, and not its size. The other quantities are unchecked. No measured shift was compared for V. No measured shift was compared for Zr.", "limits": "There is no silicon channel, gate metal or fixed charge, and the layer was put at the interface by hand. The potentials have no explicit long-range electrostatics. PET-MAD's energies favour large dipoles more than r²SCAN's do, so it probably exaggerates differences between layers. The slab's free faces can set its gap. The melt's height is fixed by an assumed volume for each oxide, which the added thickness mostly repeats.", "note": "This is one small glass. Its step scatters from glass to glass by 0.6 to 1.2 V, depending on the layer, so only the mean of many is a prediction. A state's shares are as the DFT code divides it among the atoms, and another division would give other shares.", "zero_of_the_shifts": "The blank only adds HfO₂ to HfO₂, which should shift nothing, yet its vacuum step lies 0.26 ± 0.05 V from that of the stack with no layer, for an unknown cause. So the zero of these shifts is unsure by about that much, and those from the blank were mostly more negative than the measured ones. This layer's mean shift is negative from the blank and positive from the stack with no layer, so the calculation doesn't show which way it moves a threshold.", "threshold_shift_of_all_cells_V": {"mean": -0.141, "standard_error": 0.065, "cells": 125, "mean_from_the_stack_with_no_layer": 0.126}, "r2SCAN": {"vacuum_step_hafnia_less_silica_eV": -0.568, "slab_gap_eV": 2.039, "highest_filled_state_shares": {"Si": 0.0, "O": 0.95, "Hf": 0.05, "V": 0.0, "Zr": 0.0}, "lowest_empty_state_shares": {"Si": 0.0, "O": 0.25, "Hf": 0.01, "V": 0.73, "Zr": 0.01}, "threshold_shift_V": -1.524, "largest_force_left_eV_per_angstrom": 0.07, "dopants": {"V": {"effective_coordination_number": 3.82, "oxygen_bond_angstrom": 1.713, "share_of_its_oxygens_on_Si": 0.0, "share_of_its_oxygens_on_Hf": 0.5}, "Zr": {"effective_coordination_number": 5.42, "oxygen_bond_angstrom": 2.103, "share_of_its_oxygens_on_Si": 0.0, "share_of_its_oxygens_on_Hf": 0.42}}, "Si_O_Si_bridges": 48, "oxygens_on_one_Si": 0, "O_O_bonds": 0}, "structure_from_the_learned_potentials": {"cell_angstrom": [10.5, 10.5, 30.0], "elements": "Si O Si Si Si O O O O Si O O Si O O O O O Si O O Si O O Si Si O Si O Si O O O O Si O O Si O Si O O O Si Si O Si Si Si O Si O O O Si O O O O O O O O Si O O O O O Si O O O Hf Hf Hf Hf Hf Hf O Hf O Hf O O O O O Hf Hf O O O O Hf O O O Hf O O O O O Hf O O O O Hf Hf Hf Hf O O O O O O O O Hf O Hf O O O Hf O O O O Hf O O O O Hf O Hf O O Hf O O V O O O O Zr O O O O V Zr V V O V O O O O V O O O O O", "tags": "111101100011101111100011001001100010010001111001001111000110010000110111121221211111212122211222211112121211212212112211112112211122112222221222111111111111111111111111111", "positions_angstrom": [[9.245, 8.748, 11.814], [8.654, 10.23, 11.948], [6.564, 7.644, 11.953], [2.274, 7.246, 9.531], [8.864, 7.868, 6.438], [10.12, 2.026, 11.909], [1.618, 5.96, 10.282], [5.533, 2.681, 6.776], [7.373, 4.471, 6.136], [2.384, 2.802, 8.991], [2.967, 9.471, 12.781], [9.28, 3.944, 10.419], [5.013, 4.937, 11.808], [10.433, 10.126, 8.667], [4.48, 10.002, 10.588], [8.714, 1.243, 9.848], [9.282, 8.163, 10.285], [3.222, 1.666, 9.773], [8.021, 7.483, 9.502], [9.747, 3.645, 5.487], [7.304, 3.575, 8.58], [9.928, 2.061, 5.867], [5.906, 6.196, 12.37], [0.266, 8.914, 12.342], [4.35, 5.27, 8.896], [6.373, 3.944, 7.286], [2.304, 8.406, 10.642], [0.784, 9.171, 7.655], [3.167, 4.187, 8.777], [1.907, 5.559, 11.842], [0.841, 4.382, 12.141], [6.188, 0.344, 5.757], [8.029, 0.079, 7.602], [1.421, 7.861, 8.34], [0.113, 3.351, 11.114], [2.064, 2.247, 7.528], [4.922, 0.519, 8.11], [5.905, 2.022, 11.956], [10.311, 8.581, 6.518], [8.949, 4.845, 6.269], [3.718, 6.763, 8.975], [1.727, 6.91, 12.724], [6.927, 8.855, 15.451], [8.524, 4.511, 9.13], [4.598, 0.832, 9.662], [1.906, 10.106, 6.971], [2.13, 1.106, 6.395], [8.756, 1.253, 11.473], [5.07, 1.144, 6.61], [5.334, 5.141, 7.627], [4.461, 9.895, 12.22], [5.509, 8.688, 12.681], [5.712, 1.782, 10.357], [7.934, 5.897, 9.679], [7.746, 10.481, 5.997], [3.649, 1.097, 5.811], [9.071, 6.394, 5.764], [5.22, 4.945, 10.212], [5.447, 3.508, 12.419], [9.815, 1.931, 7.496], [0.899, 1.515, 5.396], [5.037, 0.847, 12.726], [9.45, 4.824, 7.826], [9.256, 0.728, 8.435], [8.181, 7.773, 7.924], [7.981, 8.925, 5.557], [3.43, 5.094, 12.102], [7.5, 1.972, 12.189], [8.751, 1.072, 5.28], [1.813, 8.464, 12.183], [6.681, 7.954, 10.345], [1.078, 3.005, 9.882], [1.864, 6.405, 21.071], [7.098, 9.178, 24.291], [5.224, 7.562, 19.34], [8.848, 6.593, 23.192], [5.345, 1.342, 23.19], [3.741, 5.075, 20.661], [5.346, 6.591, 23.194], [5.333, 9.083, 20.714], [8.763, 2.124, 19.174], [7.195, 3.226, 19.129], [6.838, 9.744, 17.188], [3.449, 1.371, 19.234], [1.845, 10.472, 24.661], [8.977, 10.014, 17.224], [0.101, 5.185, 22.713], [1.848, 9.067, 20.722], [0.097, 9.18, 24.292], [1.846, 6.592, 23.197], [0.093, 10.434, 22.708], [10.14, 3.379, 19.828], [5.074, 0.359, 17.441], [3.594, 10.429, 22.706], [0.097, 3.928, 24.294], [7.098, 2.455, 22.902], [1.844, 2.778, 24.717], [5.177, 6.492, 21.07], [9.066, 7.463, 19.238], [10.336, 0.358, 15.302], [9.051, 6.293, 20.86], [8.848, 8.029, 24.719], [0.189, 8.739, 18.705], [5.346, 10.47, 24.663], [7.14, 10.028, 20.641], [0.098, 7.71, 22.902], [5.232, 8.246, 17.249], [7.136, 0.644, 18.937], [8.844, 10.471, 24.667], [3.587, 10.339, 20.589], [8.848, 1.342, 23.192], [3.597, 9.178, 24.29], [0.136, 10.183, 20.592], [1.846, 8.032, 24.72], [5.424, 1.011, 20.999], [8.961, 8.993, 20.671], [7.098, 10.428, 22.706], [3.596, 7.704, 22.905], [7.175, 8.486, 18.956], [6.17, 5.86, 18.6], [1.794, 5.37, 15.728], [5.468, 2.216, 19.254], [0.096, 2.462, 22.899], [1.647, 2.309, 19.277], [1.126, 2.902, 14.861], [7.098, 7.705, 22.903], [8.844, 5.22, 24.664], [1.931, 7.579, 19.3], [8.808, 1.052, 20.991], [3.575, 9.001, 18.934], [5.347, 2.778, 24.716], [3.593, 5.177, 22.71], [0.237, 5.088, 20.613], [4.88, 3.57, 20.502], [7.094, 5.179, 22.708], [3.596, 2.455, 22.903], [5.344, 5.219, 24.666], [3.595, 3.926, 24.294], [8.848, 2.779, 24.72], [1.844, 1.344, 23.188], [1.757, 1.094, 21.084], [5.347, 8.029, 24.717], [7.097, 3.926, 24.292], [1.846, 5.221, 24.673], [2.033, 3.937, 20.368], [8.321, 5.631, 16.054], [7.298, 4.331, 16.603], [3.537, 6.343, 19.036], [2.199, 7.838, 17.103], [7.354, 0.894, 15.791], [5.475, 7.591, 15.27], [2.209, 10.461, 17.006], [8.092, 7.808, 12.534], [0.166, 0.912, 19.007], [8.657, 6.75, 17.311], [0.785, 3.907, 16.017], [0.53, 9.433, 16.673], [5.768, 4.797, 17.357], [8.975, 0.95, 16.168], [1.385, 3.258, 17.503], [2.037, 7.056, 15.546], [0.69, 8.074, 15.133], [7.349, 6.362, 14.919], [0.338, 6.258, 18.976], [4.145, 9.46, 15.433], [3.82, 9.746, 17.03], [9.718, 4.743, 15.548], [9.286, 2.313, 17.137], [5.049, 5.747, 16.157], [4.775, 3.477, 17.734], [3.43, 7.24, 14.66]]}, "structure_after_r2SCAN": {"cell_angstrom": [10.5, 10.5, 30.0], "elements": "Si O Si Si Si O O O O Si O O Si O O O O O Si O O Si O O Si Si O Si O Si O O O O Si O O Si O Si O O O Si Si O Si Si Si O Si O O O Si O O O O O O O O Si O O O O O Si O O O Hf Hf Hf Hf Hf Hf O Hf O Hf O O O O O Hf Hf O O O O Hf O O O Hf O O O O O Hf O O O O Hf Hf Hf Hf O O O O O O O O Hf O Hf O O O Hf O O O O Hf O O O O Hf O Hf O O Hf O O V O O O O Zr O O O O V Zr V V O V O O O O V O O O O O", "tags": "111101100011101111100011001001100010010001111001001111000110010000110111121221211111212122211222211112121211212212112211112112211122112222221222111111111111111111111111111", "positions_angstrom": [[9.311, 8.711, 11.809], [8.78, 10.215, 11.926], [6.596, 7.677, 11.92], [2.285, 7.265, 9.543], [8.864, 7.868, 6.438], [10.145, 2.053, 11.915], [1.638, 5.997, 10.331], [5.533, 2.681, 6.776], [7.373, 4.471, 6.136], [2.384, 2.802, 8.991], [3.036, 9.486, 12.799], [9.3, 3.961, 10.417], [5.062, 4.951, 11.795], [10.433, 10.126, 8.667], [4.511, 10.023, 10.593], [8.734, 1.252, 9.849], [9.331, 8.124, 10.279], [3.227, 1.669, 9.772], [8.048, 7.48, 9.498], [9.747, 3.645, 5.487], [7.304, 3.575, 8.58], [9.928, 2.061, 5.867], [5.924, 6.241, 12.323], [0.323, 8.804, 12.374], [4.35, 5.27, 8.896], [6.373, 3.944, 7.286], [2.341, 8.42, 10.659], [0.784, 9.171, 7.655], [3.167, 4.187, 8.777], [1.97, 5.562, 11.876], [0.863, 4.412, 12.154], [6.188, 0.344, 5.757], [8.029, 0.079, 7.602], [1.421, 7.861, 8.34], [0.133, 3.382, 11.125], [2.064, 2.247, 7.528], [4.922, 0.519, 8.11], [5.948, 2.042, 11.948], [10.311, 8.581, 6.518], [8.949, 4.845, 6.269], [3.718, 6.763, 8.975], [1.932, 6.909, 12.792], [7.409, 9.215, 15.551], [8.525, 4.512, 9.132], [4.613, 0.851, 9.664], [1.906, 10.106, 6.971], [2.13, 1.106, 6.395], [8.807, 1.243, 11.472], [5.07, 1.144, 6.61], [5.334, 5.141, 7.627], [4.515, 9.932, 12.226], [5.622, 8.776, 12.661], [5.724, 1.811, 10.349], [7.931, 5.898, 9.68], [7.746, 10.481, 5.997], [3.649, 1.097, 5.811], [9.071, 6.394, 5.764], [5.238, 4.954, 10.197], [5.56, 3.546, 12.406], [9.815, 1.931, 7.496], [0.899, 1.515, 5.396], [5.057, 0.894, 12.722], [9.45, 4.824, 7.826], [9.256, 0.728, 8.435], [8.181, 7.773, 7.924], [7.981, 8.925, 5.557], [3.472, 5.02, 12.087], [7.535, 1.92, 12.186], [8.751, 1.072, 5.28], [1.899, 8.45, 12.222], [6.716, 7.994, 10.318], [1.088, 3.02, 9.89], [2.385, 6.775, 21.199], [7.626, 9.552, 24.427], [5.754, 7.904, 19.481], [9.376, 6.968, 23.328], [5.874, 1.716, 23.326], [4.247, 5.443, 20.805], [5.874, 6.965, 23.33], [5.857, 9.447, 20.841], [9.297, 2.479, 19.29], [7.72, 3.579, 19.21], [7.365, 10.081, 17.304], [3.976, 1.699, 19.344], [2.373, 10.847, 24.797], [9.516, 10.365, 17.376], [0.629, 5.559, 22.849], [2.374, 9.432, 20.842], [0.626, 9.554, 24.428], [2.374, 6.966, 23.333], [0.622, 10.808, 22.844], [10.638, 3.747, 19.964], [5.587, 0.68, 17.498], [4.123, 10.804, 22.842], [0.625, 4.302, 24.43], [7.626, 2.829, 23.038], [2.373, 3.153, 24.854], [5.699, 6.848, 21.197], [9.59, 7.828, 19.378], [10.864, 0.585, 15.407], [9.571, 6.667, 20.992], [9.376, 8.403, 24.855], [0.724, 9.086, 18.822], [5.874, 10.844, 24.799], [7.663, 10.398, 20.778], [0.626, 8.085, 23.038], [5.759, 8.577, 17.371], [7.656, 0.987, 19.045], [9.373, 10.845, 24.803], [4.121, 10.692, 20.72], [9.376, 1.717, 23.328], [4.125, 9.552, 24.426], [0.664, 10.55, 20.737], [2.375, 8.406, 24.856], [5.958, 1.383, 21.116], [9.492, 9.363, 20.79], [7.627, 10.802, 22.842], [4.124, 8.078, 23.041], [7.696, 8.836, 19.086], [6.71, 6.201, 18.732], [2.367, 5.605, 15.871], [6.001, 2.565, 19.353], [0.624, 2.836, 23.035], [2.188, 2.661, 19.439], [1.561, 3.162, 15.029], [7.626, 8.079, 23.039], [9.372, 5.594, 24.8], [2.452, 7.921, 19.436], [9.32, 1.421, 21.11], [4.105, 9.336, 19.053], [5.875, 3.152, 24.852], [4.121, 5.552, 22.846], [0.751, 5.447, 20.755], [5.353, 3.93, 20.548], [7.622, 5.553, 22.844], [4.124, 2.829, 23.039], [5.873, 5.594, 24.802], [4.124, 4.301, 24.43], [9.376, 3.153, 24.856], [2.372, 1.718, 23.324], [2.29, 1.462, 21.217], [5.875, 8.404, 24.853], [7.625, 4.3, 24.428], [2.375, 5.596, 24.809], [2.537, 4.306, 20.503], [8.87, 6.036, 16.161], [7.906, 4.72, 16.749], [4.063, 6.691, 19.167], [2.736, 8.121, 17.201], [7.921, 1.238, 15.935], [5.977, 7.917, 15.405], [2.708, 10.732, 17.142], [8.12, 7.81, 12.509], [0.695, 1.282, 19.159], [9.192, 7.183, 17.402], [1.276, 4.197, 16.176], [1.042, 9.675, 16.763], [6.342, 5.124, 17.488], [9.543, 1.269, 16.293], [1.923, 3.592, 17.649], [2.568, 7.29, 15.668], [1.195, 8.278, 15.245], [7.857, 6.722, 15.027], [0.854, 6.606, 19.111], [4.616, 9.732, 15.546], [4.33, 10.05, 17.15], [10.285, 5.171, 15.665], [9.871, 2.654, 17.233], [5.614, 6.073, 16.29], [5.359, 3.775, 17.78], [3.927, 7.486, 14.737]]}, "run_times": ["melt and quench of 2 cells with the learned potential PET-MAD, 64 runs (171 atoms): 2,370 to 6,006 s each on 4 vCPUs (AMD EPYC, Intel Xeon).", "r²SCAN relaxation, 128 runs (171 atoms): 114 to 1,258 s each on 16 vCPUs (AMD EPYC, Intel Xeon).", "HSE06 single point, 3 runs (171 atoms): 1,173 to 1,382 s each on 16 vCPUs (Intel Xeon)."]}